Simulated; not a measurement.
{"formula": "CeFe4As12", "space_group": "Im-3", "property": "magnetic ground state among collinear orders", "method": {"name": "r²SCAN", "program": "dft", "known_error": "On compounds of Ce, Yb and the actinides in our tests, it told rightly whether a magnet has a net moment or is an antiferromagnet in 29 of 41, and gave moments to 30 of 43 that have no magnetic order. Its competing phases and elements may have used any of our builds. Put on one zero, their energies agreed within 0.13 meV per atom in nine of ten, but about one magnetic run in fifty ended in another state."}, "notes": ["The moments are spins alone, and a site's is that within a sphere whose radius is about 0.4 of its atom's shortest bond.", "The polarisation is averaged over about 0.1 eV.", "r²SCAN leaves the 4f electron of trivalent Ce at the Fermi level, which can make an insulator a metal. A partly filled 4f shell has several states in r²SCAN, and a calculation can end in one that is up to 0.1 eV per atom above the lowest.", "r²SCAN can give a metal moments that are too large, or that the real one lacks, and can choose the wrong order.", "The moment on Ce is the spin alone, without the orbital moment, which opposes the spin and is usually larger."], "caution": "Some of these results are doubtful; see the notes after them.", "values": {"magnetic_order": "ferrimagnetic", "kind_of_order_is_decided_in_this_method": true, "net_moment_μB_per_formula_unit": 0.0, "site_moments_μB": {"Ce": 0.69, "Fe": -0.24}, "spin_polarisation_at_fermi_level_percent": 100, "whole_band_gap_of_the_insulating_spin_eV": 0.78, "list_of_orders": [{"order": "the ground state's order (spins opposed in all of the Ce–Fe pairs at 3.58 Å)", "energy_meV_per_magnetic_atom": 0}, {"order": "no moments", "energy_meV_per_magnetic_atom": 20}]}, "structure": {"cell": {"a": 8.268}, "sites": [["Ce", "2a", 0, 0, 0], ["Fe", "8c", 0.25, 0.25, 0.25], ["As", "24g", 0, 0.1551, 0.3434]], "relaxed_in": "r²SCAN", "starting_structure": "a calculated one from the Materials Project"}, "ground_state": {"method": "r²SCAN", "program": "dft", "energy_above_hull_meV_per_atom": 0}, "notes_on_the_results": {"notes": ["By their coarse meshes of k-points, the list's energies can be several meV off.", "The sites' moments are cancelled by an opposed spin that is spread over the other atoms and between them.", "This is the lowest state found from 13 collinear starts. The list's distances and energies, per Ce, are from rougher runs with fewer k-points, on the structure relaxed from parallel spins. Some spins of a parallel start turned over by themselves, so there is no relaxed parallel state to compare with.", "It is a half-metal, with its gap in the spin of the negative moments.", "The ground state's bands, in r²SCAN, touch or overlap only slightly, and that functional can close a real gap."]}}